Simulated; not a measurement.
{"formula": "AlICl6", "space_group": "P2_1", "property": "point defect", "of": {"defect": "Al vacancy"}, "method": {"name": "HSE06 supercell at one k-point, with the atoms held where r²SCAN+rVV10 left them after a search in PBEsol, and corrected for its size", "program": "VASP 6.6.1, with our DFT code for the band gap and the permittivities, and pydefect 0.10.1 for the correction", "known_error": "This sort of defect wasn't checked systematically, but donors' levels deeper than 0.1 eV were 0.3 eV from measured ones on average, and anion vacancies' 0.5 eV."}, "notes": ["Charges from +1 to −3 were calculated, in a supercell of 48 atoms whose images lie 9.8 Å apart. There, at one mean-value k-point, away from Γ, VASP relaxed 36 defect structures with PBEsol, and then, with r²SCAN+rVV10, the best at each charge that the defect held. A relaxation stops, often at its first step in the second functional, once it is predicted to gain under 4 meV more in the first or 8 meV in the second, and that gain is counted. One that runs out of steps may have up to 50 meV left. The size correction (after Kumagai and Oba) uses a static permittivity of 4.1 to 7.1 by axis.", "The remaining notes are on the crystal's structure and ground state.", "The gap of a halide in r²SCAN+rVV10 is typically 25 to 35% too narrow, by our tests.", "With spin–orbit coupling a gap in r²SCAN+rVV10 is usually too narrow, so it needn't be nearer the real one than the gap without."], "caution": "Some of these results are doubtful; see the notes after them.", "structure": {"cell": {"a": 6.051, "b": 10.849, "c": 6.981, "beta": 97.87}, "sites": [["Al", "2a", 0.0866, 0, 0.0214], ["I", "2a", 0.4856, 0.3423, 0.3063], ["Cl", "2a", 0.1887, 0.1272, 0.8223], ["Cl", "2a", 0.1932, 0.8138, 0.952], ["Cl", "2a", 0.1998, 0.0399, 0.3149], ["Cl", "2a", 0.2004, 0.3868, 0.4917], ["Cl", "2a", 0.2779, 0.4924, 0.0007], ["Cl", "2a", 0.3052, 0.7139, 0.468]], "relaxed_in": "r²SCAN+rVV10", "starting_structure": "a measured one from the Crystallography Open Database"}, "values": {"stable_charges": null, "transition_levels": null}, "ground_state": {"method": "r²SCAN+rVV10", "program": "our DFT code", "energy_above_hull_meV_per_atom": 9, "magnetic_order": "none"}, "notes_on_the_results": {"notes": ["VASP then ran HSE06 on five of the defect's structures and on the perfect cell, with the atoms held. Those are the states that were stable in r²SCAN or might become so, and the hybrid hasn't tested any other charge. The valence-band top is the perfect cell's highest level, moved by r²SCAN's step from its k-point to the true top, and the gap of 3.4 eV is HSE06's by our DFT code. These values leave out spin–orbit coupling, which narrows the ground state's gap by 0.12 eV.", "Its levels in HSE06 aren't settled, since not every run finished soundly.", "Counting from the valence-band top, the study from r²SCAN+rVV10's energies, in the same gap, has (+1/0) at 0.58 eV; (0/−1) at 1.30 eV; (−1/−2) at 2.63 eV.", "These further numbers aren't settled. By HSE06's own states, at +1, −1, −2 and −3, (+1/−1) lies 0.95 eV above the valence-band top, and (−1/−2) lies 0.67 eV below the conduction-band bottom."]}, "run_times": {"this_property": ["Our DFT code, r²SCAN single point (16 atoms, 24 k-points): 20 s on 4 vCPUs (AMD EPYC).", "Our DFT code, r²SCAN single point (16 atoms, 90 k-points): 9 s on 16 vCPUs (AMD EPYC).", "Our DFT code, r²SCAN single point with band energies (16 atoms, 24 k-points, bands at 79 k-points): 24 s on 16 vCPUs (AMD EPYC).", "Our DFT code, r²SCAN single point with band energies, 2 runs (16 atoms): 22 s (24 k-points, bands at 15 k-points) and 31 s (48 k-points, bands at 4 k-points) on 4 vCPUs (AMD EPYC).", "Our DFT code, HSE06 single point with band energies (16 atoms, 24 k-points, bands at 3 k-points): 2.8 min on 16 vCPUs (Intel Xeon).", "Our DFT code, r²SCAN DFPT Γ-point phonons, permittivity and Born charges with their ground state (16 atoms, 40 k-points, further k-points of its own for the field's response): 77 s on 16 vCPUs (AMD EPYC).", "pydefect, finite-size charge corrections, 43 runs: 2 to 3 s each on 4 vCPUs, summing to 1.8 min.", "Its runs, timed or not, include those on the perfect crystal, and the semilocal search for the defect's structures."]}}